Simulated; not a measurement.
{"material": "P6₃/mmc La(0001) on Fd-3m HfW₂(111)", "family": "joints between two conductors", "design": {"substrate": "HfW2", "film": "La", "fit": 1}, "method": "One abrupt interface between two stoichiometric slabs in vacuum, at 0 K, with the film strained to the substrate. Indices are on the axes of each space group's standard setting. Each crystal was relaxed beforehand in r²SCAN+rVV10 in VASP. The learned potential PET-MAD ranked its faces and endings, and with D3 chose the arrangement, and but for magnetic metals and some other magnets set the film's thinning and inner displacements and each slab's far face, which DFT holds as they are. r²SCAN+rVV10 in our DFT code (PAW, 480 eV, dipole correction) relaxed up to 6 Å on each side of the interface, and the same atoms of each slab alone, for up to three pairs of endings. The values are those of the pair with the highest work of separation less the cost of its two cuts, which is the potential's less what the bare slabs gain in DFT.", "check_against_measurements": {"summary": "The works were compared with published values for 30 pairs. The 6 pairs of solid elements, whose values rest on estimated surface energies, were 0.27 J/m² off (root mean square), but the 24 of a metal on a carbide, nitride or boride, mostly measured as liquid drops and then raised by 28% (the median by which the solid metals' calculated surface energies exceed their liquids' measured surface tensions), were 1.3 J/m² too high on average, and their differences hardly beat predicting none (1.15 against 1.26 J/m²). The work functions of 41 faces, nearly all of elements, were 0.31 eV off, and 0.11 eV too low on average. Works between other compounds, and the distance, are unchecked. About a fifth of the library was added after this comparison: most of its magnets, ordered alloys and semimetals, every crystal of over 24 atoms, and those with Pr, Nd or a noble gas.", "properties": {"work of separation": {"bar": "missed, with an error in a change of 1.18 J/m², against a bar of 0.45 and 1.44 for predicting no change", "least_change_taken_as_resolved": "1.45 J/m²"}, "contact potential": {"bar": "missed, with an error in a change of 0.41 eV, against a bar of 0.30 and 0.82 for predicting no change", "least_change_taken_as_resolved": "0.45 eV"}}}, "warnings": ["Nothing tests how far the two crystals would react in time, or whether this interface could be grown. Other faces, endings or oxygen contents can give very different values."], "caution": "Some of these results are doubtful; see the notes after them.", "substrate": {"formula": "HfW2", "space_group": "Fd-3m", "lattice_lengths_A": [7.558, 7.558, 7.558], "face": "(111)", "cells_in_the_ending": 1, "outer_planes_before_relaxing": "W₃, Hf at 1.6 Å, W at 2.2 Å, Hf at 2.7 Å", "on_the_relaxed_bare_face": "each element's outermost atom lies at a depth of 0.0 Å for W and 1.5 Å for Hf", "bare_work_function_eV": 5.12}, "film": {"formula": "La", "space_group": "P6_3/mmc", "lattice_lengths_A": [3.75, 3.75, 11.956], "face": "(0001)", "cells_in_the_ending": 1, "outer_planes_before_relaxing": "La, La at 3.0 Å", "note": "The lattice lengths are the unstrained crystal's, and the bare levels the strained film's.", "bare_work_function_eV": 3.34}, "fit": "9 cells of La(0001) on 4 of HfW₂(111), with [2-1-10] along [10-1], in 98.9 Å² and 108 atoms; the film is strained by −5.0% and −5.0% in the plane and +8.3% along its normal", "values": {"work_of_separation_J_per_m2": 3.74, "shortest_distance_across_A": 2.88, "contact_potential_eV": -1.78}, "standard_errors": {}, "definitions": {"work_of_separation_J_per_m2": "The energy to part the interface into two relaxed slabs, with the film still strained.", "shortest_distance_across_A": "The shortest distance between an atom of the substrate and one of the film.", "contact_potential_eV": "The film's work function less the substrate's, on the bare faces that join."}, "search": ["the learned potential PET-MAD, with D3's dispersion, relaxed 48 placings of 3 pairs of endings, and has a work of separation of 3.62 J/m² for this one", "HfW₂ ends, before relaxing and in one cell of its face, in W₃, Hf at 1.6 Å, W at 2.2 Å, Hf at 2.7 Å", "La ends, before relaxing and in one cell of its face, in La, La at 3.0 Å"], "other_endings": ["in the same DFT with HfW₂ ending in Hf, W at 0.5 Å, Hf at 1.1 Å, W₃ at 2.7 Å, which ranks 0.76 J/m² behind: contact potential −0.40 eV and work of separation 2.96 J/m², with a bare work function of 3.74 eV for HfW₂ and La–W nearest across (its joined cell's furthest atom, of La, moved 0.92 Å; less sure, for a slab that may have changed form)", "in the same DFT with HfW₂ ending in Hf, W₃ at 1.6 Å, which ranks 1.09 J/m² behind: contact potential +0.36 eV and work of separation 2.97 J/m², with a bare work function of 2.98 eV for HfW₂ and La–W nearest across (its joined cell's furthest atom, of La, moved 2.33 Å; less sure, for a rearranged joined cell and a slab that may have changed form)"], "bonding": "shortest distance across 2.88 Å (La–W, the film's atom first); contacts within 1.17 times their covalent radii and 0.7 Å of both atoms' shortest: La–W 30.3 per nm² at 2.88–3.72 Å, La–Hf 3.0 per nm² at 3.62–3.66 Å", "structure": {"cell_A": [[10.689, 0.0, 0.0], [-5.344, 9.257, 0.0], [0.0, 0.0, 36.0]], "symbols": "Hf W Hf W W W Hf W Hf W W W Hf W Hf W W W Hf W Hf W W W Hf W Hf W W W Hf W Hf W W W Hf W Hf W W W Hf W Hf W W W Hf W Hf W W W Hf W Hf W W W Hf W Hf W W W Hf W Hf W W W La La La La La La La La La La La La La La La La La La La La La La La La La La La La La La La La La La La La", "substrate_atoms": 72, "positions_from_the_learned_potential_A": [[2.68, 1.55, 6.5], [0.01, 0.0, 6.92], [0.01, 3.09, 7.42], [4.01, 0.77, 9.04], [1.34, 0.77, 9.04], [2.68, 3.08, 9.04], [0.0, 3.09, 10.68], [2.67, 1.54, 11.21], [0.0, 0.0, 11.77], [1.34, 2.32, 13.41], [9.35, 2.32, 13.41], [2.67, 0.01, 13.39], [10.68, 0.01, 15.0], [-0.01, 3.1, 15.58], [2.66, 1.53, 16.12], [-1.36, 3.87, 17.83], [1.34, 3.87, 17.81], [-0.02, 1.56, 17.73], [0.01, 6.18, 6.5], [-2.66, 4.63, 6.92], [-2.66, 7.72, 7.42], [1.34, 5.4, 9.04], [-1.33, 5.4, 9.04], [0.01, 7.71, 9.04], [-2.67, 7.71, 10.68], [0.0, 6.17, 11.21], [8.02, 4.63, 11.77], [-1.33, 6.94, 13.4], [6.67, 6.94, 13.39], [0.0, 4.63, 13.42], [8.02, 4.62, 15.05], [-2.66, 7.71, 15.52], [-0.0, 6.17, 16.17], [-4.04, 8.5, 17.61], [-1.31, 8.5, 17.73], [-2.68, 6.14, 17.74], [8.02, 1.55, 6.5], [5.36, 0.0, 6.92], [5.36, 3.09, 7.42], [9.36, 0.77, 9.04], [6.68, 0.77, 9.04], [8.02, 3.08, 9.04], [5.35, 3.09, 10.68], [8.02, 1.54, 11.21], [5.34, -0.0, 11.77], [6.68, 2.32, 13.42], [4.01, 2.32, 13.41], [8.01, 0.0, 13.41], [5.35, 0.0, 15.04], [5.36, 3.08, 15.59], [8.01, 1.55, 16.17], [3.97, 3.88, 17.7], [6.66, 3.88, 17.82], [5.31, 1.56, 17.79], [5.35, 6.18, 6.5], [2.68, 4.63, 6.92], [2.68, 7.72, 7.42], [6.68, 5.4, 9.04], [4.01, 5.4, 9.04], [5.35, 7.71, 9.04], [2.68, 7.71, 10.68], [5.35, 6.17, 11.21], [2.67, 4.63, 11.77], [4.01, 6.94, 13.41], [1.34, 6.94, 13.42], [5.34, 4.63, 13.41], [2.67, 4.63, 15.07], [2.65, 7.71, 15.58], [5.35, 6.18, 16.12], [1.31, 8.5, 17.82], [3.98, 8.5, 17.73], [2.67, 6.15, 17.8], [7.12, 3.2, 29.5], [5.34, 4.24, 26.47], [5.07, 2.5, 23.24], [3.93, 3.93, 20.56], [-0.01, 3.2, 29.5], [-1.79, 4.24, 26.47], [8.46, 2.23, 23.37], [7.76, 4.52, 20.77], [3.55, 3.2, 29.5], [1.77, 4.24, 26.47], [1.57, 2.11, 23.49], [0.27, 3.25, 20.84], [8.9, 0.12, 29.5], [7.12, 1.15, 26.47], [1.22, 8.62, 23.71], [5.37, 0.45, 20.68], [1.77, 0.12, 29.5], [-0.01, 1.15, 26.47], [5.04, 8.91, 23.11], [8.22, 1.42, 19.77], [5.34, 0.12, 29.5], [3.56, 1.15, 26.47], [-2.31, 8.1, 23.08], [2.37, 1.09, 19.72], [5.34, 6.29, 29.5], [3.56, 7.32, 26.47], [2.98, 5.39, 23.34], [2.61, 7.33, 20.81], [-1.79, 6.29, 29.5], [-3.57, 7.32, 26.47], [6.33, 5.67, 23.5], [5.58, 6.66, 19.73], [1.77, 6.29, 29.5], [-0.01, 7.32, 26.47], [-0.43, 5.54, 23.4], [-0.19, 6.31, 19.77]], "relaxed_positions_A": [[2.68, 1.55, 6.5], [0.01, 0.0, 6.92], [0.01, 3.09, 7.42], [4.01, 0.77, 9.04], [1.34, 0.77, 9.04], [2.68, 3.08, 9.04], [0.0, 3.09, 10.68], [2.67, 1.54, 11.21], [0.0, 0.0, 11.77], [1.34, 2.32, 13.41], [9.35, 2.32, 13.4], [2.68, 0.0, 13.39], [10.68, 0.0, 15.0], [-0.0, 3.11, 15.57], [2.67, 1.54, 16.13], [-1.37, 3.88, 17.79], [1.37, 3.86, 17.8], [0.03, 1.56, 17.69], [0.01, 6.18, 6.5], [-2.66, 4.63, 6.92], [-2.66, 7.72, 7.42], [1.34, 5.4, 9.04], [-1.33, 5.4, 9.04], [0.01, 7.71, 9.04], [-2.67, 7.71, 10.68], [0.0, 6.17, 11.21], [8.02, 4.63, 11.77], [-1.33, 6.94, 13.4], [6.68, 6.94, 13.39], [-0.0, 4.63, 13.41], [8.02, 4.62, 15.05], [-2.66, 7.71, 15.54], [-0.01, 6.18, 16.17], [-4.03, 8.49, 17.6], [-1.29, 8.54, 17.69], [-2.71, 6.1, 17.69], [8.02, 1.55, 6.5], [5.36, 0.0, 6.92], [5.36, 3.09, 7.42], [9.36, 0.77, 9.04], [6.68, 0.77, 9.04], [8.02, 3.08, 9.04], [5.35, 3.09, 10.68], [8.02, 1.54, 11.21], [5.34, 0.0, 11.77], [6.69, 2.31, 13.41], [4.01, 2.32, 13.41], [8.01, 0.0, 13.4], [5.36, 0.0, 15.04], [5.36, 3.08, 15.6], [8.04, 1.53, 16.16], [3.99, 3.86, 17.72], [6.67, 3.83, 17.82], [5.35, 1.54, 17.81], [5.35, 6.18, 6.5], [2.68, 4.63, 6.92], [2.68, 7.72, 7.42], [6.68, 5.4, 9.04], [4.01, 5.4, 9.04], [5.35, 7.71, 9.04], [2.68, 7.71, 10.68], [5.35, 6.17, 11.21], [2.67, 4.63, 11.77], [4.01, 6.94, 13.41], [1.33, 6.94, 13.41], [5.34, 4.63, 13.41], [2.66, 4.63, 15.07], [2.66, 7.7, 15.58], [5.34, 6.17, 16.13], [1.33, 8.49, 17.8], [4.02, 8.46, 17.71], [2.69, 6.13, 17.82], [6.78, 3.49, 29.6], [5.0, 4.52, 26.57], [4.99, 2.47, 23.67], [3.82, 3.93, 20.6], [-0.35, 3.49, 29.6], [-2.13, 4.52, 26.57], [8.54, 2.37, 23.57], [7.67, 4.37, 20.64], [3.22, 3.49, 29.6], [1.44, 4.52, 26.57], [1.41, 2.37, 23.6], [0.27, 3.35, 20.64], [8.56, 0.4, 29.6], [6.78, 1.44, 26.57], [1.28, 8.67, 23.77], [5.42, 0.61, 20.6], [1.44, 0.4, 29.6], [-0.34, 1.44, 26.57], [4.99, 8.69, 23.48], [8.51, 1.25, 19.78], [5.0, 0.4, 29.6], [3.22, 1.44, 26.57], [-2.15, 8.46, 23.45], [2.25, 0.92, 19.78], [5.0, 6.57, 29.6], [3.22, 7.61, 26.57], [3.15, 5.45, 23.74], [2.51, 7.25, 20.72], [-2.13, 6.57, 29.6], [-3.91, 7.61, 26.57], [6.57, 5.63, 23.64], [5.55, 6.55, 19.73], [1.44, 6.57, 29.6], [-0.34, 7.61, 26.57], [-0.35, 5.51, 23.52], [-0.57, 6.52, 19.77]], "largest_force_eV_per_A": 0.045}, "notes_on_the_results": {"warnings": ["The joined cell has rearranged, moving an atom of La in La by 1.9 Å, and another search could end elsewhere.", "In the joined cell, through much of the slab of La, some distances between neighbours have changed by about 0.3 Å beyond any strain, so it may no longer have the structure that is named."]}, "run_times": ["structure search with the learned potential PET-MAD and D3 (108 atoms): 238 s on 16 vCPUs (AMD EPYC).", "r²SCAN+rVV10 relaxation of a slab in our DFT code, 6 runs (36 to 108 atoms): 371 to 4,258 s each on 16 vCPUs (AMD EPYC, Intel Xeon).", "r²SCAN+rVV10 single point of a slab in our DFT code, 3 runs (36 to 108 atoms): 175 to 2,469 s each on 16 vCPUs (AMD EPYC, Intel Xeon).", "r²SCAN+rVV10 relaxation of a slab in our DFT code, 4 runs (72 to 108 atoms): 56 to 1,695 s each on 16 vCPUs (AMD EPYC, Intel Xeon).", "r²SCAN+rVV10 single point of a slab in our DFT code, 4 runs (72 to 108 atoms): 48 to 638 s each on 16 vCPUs (AMD EPYC, Intel Xeon).", "r²SCAN+rVV10 relaxation of a slab in our DFT code (108 atoms): 2,147 s on 16 vCPUs (AMD EPYC)."]}